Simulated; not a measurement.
{"formula": "BaMnS2", "space_group": "P4/nmm", "property": "phonon spectrum", "method": {"name": "harmonic phonons by finite displacements in r²SCAN+rVV10", "program": "Our DFT code for the forces and phonopy 4.13 for the interpolation, with our own scripts for the force constants and sums", "known_error": "In our tests of r²SCAN, 11 of 136 crystals with a measured structure had an imaginary mode, and in 7 crystals whose lowest mode was at 20i to 73i cm⁻¹, VASP's lay within 9 cm⁻¹ of it."}, "notes": ["Its magnetic state has less symmetry than its space group, as has any distortion that comes with it, which can split modes, and where it makes two kinds of one named point, the softer is listed.", "The LO–TO splitting is from Born charges and ε∞ found by perturbation theory in our DFT code with PBEsol+U, on the crystal as relaxed in PBEsol+U, with a U of 3.9 eV on Mn, so the longitudinal modes and the highest frequency are less sure than the rest.", "The optical frequencies at Γ are without the shift of the longitudinal modes.", "The zone's boundary is listed only where a wave doubles the cell.", "A negative frequency is an imaginary one.", "Wavevectors q are in the reciprocal axes of the conventional cell.", "The remaining notes are on the crystal's structure and ground state.", "Without a U, the gap in r²SCAN+rVV10 of a compound with moments on an open d shell can be several times too narrow.", "r²SCAN+rVV10 can choose the wrong magnetic order, or give one to a crystal that really has none."], "caution": "Some of these results are doubtful; see the notes after them.", "values": {"has_imaginary_modes": true, "most_imaginary_frequency_cm-1": -18, "most_imaginary_at": "q = (1/6, 1/6, 0)", "highest_frequency_cm-1": 364, "optical_frequencies_at_gamma_cm-1": [46, 53, 76, 78, 97, 98, 109, 111, 124, 128, 129, 137, 140, 166, 228, 233, 264, 317, 319, 325, 347], "highest_longitudinal_frequency_at_gamma_cm-1": 363, "frequencies_at_zone_boundary_cm-1": {"Z": [25, 35, 35, 37, 77, 78, 83, 90, 98, 112, 114, 121, 128, 134, 137, 138, 172, 228, 235, 264, 319, 325, 348, 364], "M": [44, 46, 68, 68, 79, 80, 91, 92, 119, 135, 142, 143, 150, 151, 155, 156, 182, 184, 204, 206, 318, 320, 344, 347], "R": [62, 62, 71, 71, 83, 83, 104, 104, 107, 107, 144, 144, 161, 161, 182, 182, 198, 198, 281, 281, 293, 293, 328, 328], "X": [62, 62, 65, 65, 92, 92, 94, 94, 107, 107, 144, 144, 159, 159, 188, 188, 198, 198, 282, 282, 293, 293, 325, 325], "A": [68, 69, 70, 71, 83, 83, 94, 95, 119, 130, 131, 135, 143, 144, 155, 155, 184, 186, 204, 206, 322, 323, 341, 345]}, "dispersion_cm-1": {"(ζ, 0, 0)": {"ζ = 0": [0, 0, 0, 46, 53, 77, 82, 97, 98, 109, 111, 124, 128, 137, 140, 160, 166, 233, 242, 308, 317, 319, 325, 347], "ζ = 1/8*": [19, 26, 33, 51, 59, 81, 89, 93, 101, 107, 118, 129, 130, 139, 145, 162, 169, 230, 246, 306, 315, 319, 323, 344], "ζ = 1/4*": [38, 46, 57, 59, 74, 86, 90, 98, 103, 109, 135, 139, 140, 143, 160, 163, 178, 223, 256, 300, 305, 315, 320, 339], "ζ = 3/8*": [53, 57, 61, 71, 84, 86, 98, 99, 100, 110, 141, 144, 151, 162, 171, 179, 188, 213, 271, 291, 292, 305, 321, 331], "ζ = 1/2": [62, 62, 65, 65, 92, 92, 94, 94, 107, 107, 144, 144, 159, 159, 188, 188, 198, 198, 282, 282, 293, 293, 325, 325]}, "(ζ, ζ, 0)": {"ζ = 0": [0, 0, 0, 46, 53, 76, 83, 97, 98, 109, 111, 124, 128, 137, 140, 158, 166, 233, 264, 291, 317, 319, 325, 347], "ζ = 1/8*": [13, 29, 58, 58, 65, 83, 91, 99, 104, 112, 124, 132, 139, 148, 148, 163, 172, 230, 255, 301, 305, 318, 330, 342], "ζ = 1/4*": [31, 50, 73, 76, 77, 86, 87, 93, 138, 139, 139, 142, 156, 157, 164, 164, 185, 218, 228, 261, 319, 323, 333, 339], "ζ = 3/8*": [41, 56, 69, 71, 77, 85, 89, 94, 137, 143, 145, 153, 155, 158, 159, 165, 194, 197, 197, 207, 320, 323, 339, 345], "ζ = 1/2": [44, 46, 68, 68, 79, 80, 91, 92, 119, 135, 142, 143, 150, 151, 155, 156, 182, 184, 204, 206, 318, 320, 344, 347]}, "(0, 0, ζ)": {"ζ = 0": [0, 0, 0, 46, 53, 76, 78, 97, 98, 111, 124, 128, 129, 137, 140, 143, 166, 228, 238, 264, 319, 325, 347, 363], "ζ = 1/8*": [8, 10, 23, 45, 52, 76, 78, 98, 98, 111, 123, 128, 130, 137, 138, 140, 167, 228, 237, 264, 319, 325, 347, 363], "ζ = 1/4*": [15, 19, 42, 46, 48, 76, 78, 98, 100, 111, 122, 128, 128, 131, 137, 139, 170, 228, 236, 264, 319, 325, 347, 363], "ζ = 3/8*": [22, 28, 38, 43, 67, 77, 78, 98, 99, 112, 118, 121, 128, 133, 137, 139, 171, 228, 235, 264, 319, 325, 348, 363], "ζ = 1/2": [25, 35, 35, 37, 77, 78, 83, 90, 98, 112, 114, 121, 128, 134, 137, 138, 172, 228, 235, 264, 319, 325, 348, 364]}}, "density_of_states": {"bin_width_cm-1": 20, "percent_of_modes": [0, 1, 7, 12, 13, 5, 8, 14, 7, 5, 4, 3, 2, 2, 2, 4, 10, 2, 0], "percent_imaginary": "<0.1"}, "mean_frequency_cm-1": null, "zero_point_energy_meV_per_atom": null, "vibrational_entropy_J_per_K_mol_atoms": null, "isochoric_heat_capacity_J_per_K_mol_atoms": null}, "structure": {"origin_choice": 2, "cell": {"a": 4.663, "c": 9.001}, "sites": [["Ba", "2c", 0.25, 0.25, 0.3037], ["Mn", "2c", 0.25, 0.25, 0.9074], ["S", "2a", 0.75, 0.25, 0], ["S", "2c", 0.25, 0.25, 0.6468]], "relaxed_in": "r²SCAN+rVV10", "starting_structure": "a calculated one from the Alexandria database"}, "ground_state": {"method": "r²SCAN+rVV10", "program": "our DFT code", "energy_above_hull_meV_per_atom": 37, "magnetic_order": "antiferromagnetic"}, "notes_on_the_results": {"notes": ["The force constants are from frozen waves at 6 distinct wavevectors, on a superlattice that is at least 9 Å across. One more wave was calculated, where the interpolation was imaginary.", "There are imaginary modes at 1 of the 7 wavevectors that were calculated. The lowest calculated mode is 18i cm⁻¹ at q = (1/6, 1/6, 0). It has 39% of its kinetic energy on Ba, 38% on S and 23% on Mn, and moves the atoms mostly perpendicular to c. S moves furthest. So the crystal would probably distort at 0 K, unless zero-point motion prevents it. Heat can make such a structure stable, which harmonic phonons can't show.", "The sums over the modes don't count as values, since they need every mode to be real. With every imaginary mode taken as a real one of the same size, the sums over the zone give a mean frequency of 163 cm⁻¹, a zero-point energy of 30.2 meV per atom, and at 298 K an entropy of 36.0 and a heat capacity of 23.4 J/(K·mol of atoms).", "The forces are those of its calculated antiferromagnetic order at 0 K.", "The dispersion's lines are in the reciprocal axes of the conventional cell, and run from Γ up to the wave that doubles the primitive cell. A point with * is interpolated, which is least sure for the lowest branches, and can make a real mode imaginary. At ζ = 0 the longitudinal modes have their shift for that direction. On a superlattice under 10 Å across, a low mode with * can be off by half or more, as one was in our test of HfVGe. The moments make some equivalent directions unlike. Each line is only one of those, and its indices don't say which. Here the interpolation may well make the lowest modes too soft.", "The remaining notes are on the crystal's structure and ground state.", "The crystal lies 37 meV per atom above another structure of this formula, one from the Materials Project in space group Pnma."]}, "run_times": {"this_property": ["Our DFT code, r²SCAN+rVV10 single point, 40 runs (spin-polarised): from 7 s (16 atoms, 64 k-points) to 2.5 min (48 atoms, 24 k-points) on 16 vCPUs, summing to 29 min.", "Our DFT code, PBEsol+U single point, 2 runs (16 atoms, spin-polarised): 16 s (24 k-points) and 31 s (96 k-points) on 4 vCPUs (Intel Xeon).", "Our DFT code, PBEsol+U relaxation (16 atoms, 24 k-points, spin-polarised, 5 steps): 23 s on 4 vCPUs (Intel Xeon).", "Our DFT code, PBEsol+U single point with band energies (16 atoms, 96 k-points, bands at 66 k-points, spin-polarised): 9 s on 16 vCPUs (AMD EPYC).", "Our DFT code, PBEsol+U single point with band energies (16 atoms, 96 k-points, bands at 4 k-points, spin-polarised): 34 s on 4 vCPUs (Intel Xeon).", "Our DFT code, PBEsol+U DFPT permittivity and Born charges with their ground state (16 atoms, 72 k-points, further k-points of its own for the field's response, spin-polarised): 1.8 min on 16 vCPUs (Intel Xeon).", "phonopy, phonon spectrum and thermal properties from given force constants (8 atoms): 2 s on 4 vCPUs (Intel Xeon).", "phonopy, phonon density of states from given force constants (8 atoms): 2 s on 4 vCPUs (Intel Xeon).", "phonopy, phonon dispersion from given force constants (8 atoms): 3 s on 4 vCPUs (Intel Xeon).", "Together these used 8.4 vCPU-hours."]}}